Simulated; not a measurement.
{"formula": "Cu2NiF8", "space_group": "P2_1/c", "property": "relaxed structure and formation energy", "method": {"name": "r²SCAN+U (U = 3 eV on Cu and 2.4 eV on Ni)", "program": "dft", "known_error": "On oxides, oxysalts and halides of mono- and divalent Cu in our tests, each left out of the fit of its elements' energies, it missed measured formation enthalpies by 0.02 eV per atom on average. Its competing phases and elements may have used any of our builds. Put on one zero, their energies agreed within 0.13 meV per atom in nine of ten, but about one magnetic run in fifty ended in another state."}, "notes": ["The hull is built from a list of measured and predicted phases of these elements, in the same method. Most of those were relaxed by a learned potential and then loosely by DFT, which in a few left the potential's cell as it was.", "The energies of the metals with a U, and of O₂, F₂ and Cl₂, each have a shift that is fitted to measured formation enthalpies.", "In our tests on fluorides of Cr and Co, the method favoured the metal's higher valence by about 0.2 eV per metal atom, which bears on the energy above the hull.", "A label such as F1 counts that element's sites, in the structure's order.", "The formation energy is relative to Cu's fitted energy, Ni's fitted energy and F₂'s fitted energy.", "Our list of phases has no other structure of this formula, so none was compared.", "In our tests on five chlorides and bromides, the gap in r²SCAN with a U was up to 1.5 eV too narrow. We have tested no fluoride, whose gap may be several eV too narrow.", "r²SCAN+U can choose the wrong magnetic order, or give one to a crystal that really has none."], "caution": "Some of these results are doubtful; see the notes after them.", "values": {"formation_energy_eV_per_atom": -1.682, "energy_above_hull_meV_per_atom": 92, "band_gap_eV": 1.04, "gap_is_direct": false, "least_direct_gap_eV": 1.08, "density_g_per_cm3": 4.37, "volume_Å3_per_atom": 11.66, "magnetic_order": "ferromagnetic", "kind_of_order_is_decided_in_this_method": false, "net_moment_μB_per_formula_unit": 2.0, "dimensions_of_bonding": 3, "is_polar": false, "nearest_neighbours_Å": {"Cu–F": 1.75, "Ni–F": 1.96}, "neighbours": {"Cu": "6 F (4 at 1.75 to 1.78 and 2 at 2.45 to 2.53 Å) [CuF₄ square]", "Ni": "6 F (2 at 1.96 and 4 at 1.99 Å) [NiF₆ octahedron, angles 82 to 98°]", "F1": "1 Cu at 1.78 Å and 1 Ni at 1.99 Å (Cu–F–Ni 135°)", "F2": "1 Cu at 1.78 Å and 1 Ni at 1.96 Å (Cu–F–Ni 132°)", "F3": "1 Cu at 1.77 Å and 1 Ni at 1.99 Å (Cu–F–Ni 136°)", "F4": "3 Cu (1 at 1.75, 1 at 2.45 and 1 at 2.53 Å)"}, "shortest_distances_of_other_pairs_Å": {"Cu–Cu": 3.3, "Cu–Ni": 3.41}, "lowest_mixture_of_other_formulas": [{"formula": "CuF3", "space_group": "R-3c", "share_of_atoms": 0.727, "formation_energy_eV_per_atom": -1.573, "structure_is_from": "our own calculations"}, {"formula": "NiF2", "space_group": "P4_2/mnm", "share_of_atoms": 0.273, "formation_energy_eV_per_atom": -2.309, "structure_is_from": "the Materials Project"}], "energy_above_that_mixture_meV_per_atom": 92}, "structure": {"cell": {"a": 5.25, "b": 4.897, "c": 10.535, "beta": 108.63}, "sites": [["Cu", "4e", 0.3711, 0.2423, 0.3146], ["Ni", "2a", 0, 0, 0], ["F", "4e", 0.0817, 0.2032, 0.1717], ["F", "4e", 0.1673, 0.2195, 0.4203], ["F", "4e", 0.3394, 0.7126, 0.5432], ["F", "4e", 0.4266, 0.7506, 0.2895]], "relaxed_in": "r²SCAN+U (U = 3 eV on Cu and 2.4 eV on Ni)", "before_relaxation": {"source": "a guess, made by putting other elements into another crystal's structure, and relaxing or resizing it with learned potentials", "space_group": "P2_1/c", "cell": {"a": 5.275, "b": 5.169, "c": 10.394, "beta": 108.81}, "sites": [["Cu", "4e", 0.3891, 0.2304, 0.3188], ["Ni", "2a", 0, 0, 0], ["F", "4e", 0.1007, 0.1791, 0.1735], ["F", "4e", 0.181, 0.2416, 0.4255], ["F", "4e", 0.3184, 0.717, 0.5382], ["F", "4e", 0.4036, 0.6743, 0.2816]]}}, "notes_on_the_results": {"notes": ["DFT reaches this structure both by itself and after a learned potential has taken the relaxation's first steps. No distortion of lower symmetry was looked for, except any that an order of spins or orbitals brings, so the crystal may be unstable against one.", "Through its 6 F, Cu shares edges with 2 Cu, and corners with 2 Cu (Cu–F–Cu 159°) and 3 Ni. Through its 6 F, Ni shares corners with 6 Cu.", "The magnetic order is undecided, since the lowest states are too close to rank with confidence.", "The gap depends on the order: in r²SCAN+U and on the same k-points, another state, with opposed spins and no net moment, has a gap that is 0.05 eV wider.", "Occupations of the d shells' natural orbitals, out of 1 for each spin, with U = 3 eV on Cu and 2.4 eV on Ni: Cu, majority 0.99 × 3, 0.98, 0.56 and minority 0.99 × 3, 0.98, 0.51; Ni, majority 1.00 × 2, 0.99, 0.98, 0.96 and minority 1.00, 0.99, 0.98, 0.11 × 2.", "The electrons with a U may settle in several states, and this is the lowest that a search found in this cell.", "The band gap runs from the top of the valence bands at the zone-boundary point k = (0.5, 0, 0) in the minority spin to the bottom of the conduction bands at the zone-boundary point k = (0.5, 0, 0) in the other. The least direct gap within one spin lies at the zone-boundary point k = (0.5, 0, 0). Here k is in the reciprocal axes of the conventional cell."]}, "run_times": {"relaxation_and_ground_state": ["The learned potential PET-OMat, first guess at the structure, which DFT may not use (22 atoms): 19 s on 4 vCPUs (AMD EPYC).", "r²SCAN+U single point, 12 runs (22 atoms): from 12 s (24 k-points, light settings) to 35 s (40 k-points, spin-polarised) on 4 vCPUs (AMD EPYC), summing to 4.6 min.", "r²SCAN+U single point, 11 runs: from 13 s (44 atoms, 12 k-points, spin-polarised, light settings) to 72 s (44 atoms, 72 k-points, spin-polarised) on 16 vCPUs (AMD EPYC), summing to 5.3 min.", "r²SCAN+U search for the lowest filling of the orbitals, 3 runs (22 atoms, 12 k-points, spin-polarised, light settings): 26 to 78 s each on 4 vCPUs (AMD EPYC), summing to 2.9 min.", "r²SCAN+U relaxation, 4 runs (22 atoms): from 15 s (40 k-points, 9 steps) to 20 s (40 k-points, spin-polarised, 6 steps) on 16 vCPUs (AMD EPYC), summing to 70 s.", "r²SCAN+U single point with band energies, 3 runs (22 atoms, 144 k-points, spin-polarised): from 15 s (bands at 33 k-points) to 44 s (bands at 96 k-points) on 16 vCPUs (AMD EPYC), summing to 84 s.", "Together these used 2.6 vCPU-hours."]}}